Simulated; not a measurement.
{"conductor": "Al2Sc (C15)", "space_group": "Fd-3m (227)", "shape": "a free-standing (100) film with both faces ending in Al", "atoms_in_the_bare_cut's_repeat": "Al20Sc9", "nominal_thickness_nm_at_r²SCAN's_lattice": 1.83, "series": ["The (100) films of Al2Sc (C15) with both faces ending in Al", "Conductors' bare films of about 1.8 nm in thickness"], "about": "The ballistic conductance counts the channels that are open along the current, with the atoms at rest. It's the most that this perfect periodic structure could pass, with ideal contacts, and isn't a resistivity: a real line conducts far less once it's longer than a mean free path, and roughness can scatter its surface's states most.", "method": "Plane-wave PAW DFT in VASP, in r²SCAN, PBEsol and RPBE, at 450 eV, with the datasets Al and Sc_sv, about 15 Å of vacuum and no dipole correction. The structure is r²SCAN's, and in PBEsol and RPBE it's scaled evenly to that method's own bulk volume, without being relaxed again. The self-consistent run, which gives the work function, has a Gaussian smearing of 0.06 eV, and k-points that span 60 Å or more. In its fixed potential we took the bands and their slopes at 45 k-points in r²SCAN. Our own script then continued each level linearly across its cell of that mesh, found the chemical potential at 300 K, and averaged the number of open channels over the electrons' energies. The bulk's values are calculated likewise, along the same direction. The nominal thickness is that of a layer that holds the conductor's atoms at the bulk's mean volume for an atom. The excess energy is at 0 K, over as much of the bulk crystal as its atoms make, with the rest as Al metal. That is a lower bound, as the conductor may form a richer compound before it can stand beside that element. 1 fΩ m² is 10⁻¹⁵ Ω m², and one quantum is 77.5 µS.", "structure_found_by": "It's a flat cut through the crystal. It keeps r²SCAN's bulk lattice along its plane, in the shortest repeat. PBEsol relaxed all its atoms, both as cut and from a shaken start with no symmetry. The shaken one ended no lower, to within 9 meV, so r²SCAN then relaxed the other. Longer repeats and other packings weren't searched, so it needn't be the lowest form, and a real film might reconstruct or break up. r²SCAN's relaxation has 0.1 eV of smearing, and k-points that span 40 Å or more. With those it also tried a start with parallel moments and one with mixed signs. No moment of 0.1 μB stayed that lowers the cell by 3 meV, so the final runs start with no spin.", "tests": "Our sums gave free electrons' exact conductance within 1% in one, two and three dimensions, but they can miscount at a node or a small gap, usually upwards, unless the mesh there is very fine. Several metals' bulk conductances are within about 1% of those that a second code, our DFT code, gave by another method, and CoSi's and CuAl2's within 3%. A finer mesh moved most tested bulks' by at most about 1%. In seven films, of Cu, Ru, Mo, NiAl, MoP, CoSi and NbAs, a cutoff of 600 eV, 5 Å more vacuum, denser k-points or a finer mesh for the bands moved r²SCAN's conductance by at most 1.1%, its excess energy by 0.4% and its work function by 0.03 eV (0.7%). ", "lab_check": "The conductance hasn't been checked against measurements. The work functions missed our check, on 24 clean faces of ten elements, in films of 1.5 nm or more, against Derry, Kern and Worth's recommended values (as arXiv:1902.07811 quotes them). On average r²SCAN's were 0.28 eV (5.9%) off, PBEsol's 0.20 eV (4.2%) and RPBE's 0.41 eV (8.7%), mostly too low, where our mark was 5%. Their changes between faces were 38 to 43% off, against a mark of 35%, though about 89% had the right sign.", "results": {"r²SCAN": {"ballistic_conductance_along": {"[011]": {"in_quanta_of_2e2_over_h_per_nm_of_width": 8.5, "per_area_of_the_cross_section_per_fOhm_m2": 0.36, "the_bulk's_per_fOhm_m2": 0.544, "over_the_bulk's": 0.663, "quanta_with_the_chemical_potential_shifted_by_eV": {"-0.2": 9.52, "-0.1": 9.06, "+0.1": 7.82, "+0.2": 7.78}}, "[01-1]": {"in_quanta_of_2e2_over_h_per_nm_of_width": 8.5, "per_area_of_the_cross_section_per_fOhm_m2": 0.36, "the_bulk's_per_fOhm_m2": 0.544, "over_the_bulk's": 0.663, "quanta_with_the_chemical_potential_shifted_by_eV": {"-0.2": 9.52, "-0.1": 9.06, "+0.1": 7.82, "+0.2": 7.78}}}, "density_of_states_at_the_chemical_potential_per_eV_and_atom_of_the_conductor": 0.521, "the_bulk's_density_of_states": 0.564, "work_function_eV": 4.33, "excess_energy_eV_per_atom": 0.172, "excess_energy_per_nominal_surface_J_m2": 1.4}, "PBEsol": {"lengths_scaled_by": 0.9965, "ballistic_conductance_along": {"[011]": {"in_quanta_of_2e2_over_h_per_nm_of_width": 8.66, "per_area_of_the_cross_section_per_fOhm_m2": 0.369, "the_bulk's_per_fOhm_m2": 0.545, "over_the_bulk's": 0.677, "quanta_with_the_chemical_potential_shifted_by_eV": {"-0.2": 9.65, "-0.1": 9.27, "+0.1": 8.15, "+0.2": 8.05}}, "[01-1]": {"in_quanta_of_2e2_over_h_per_nm_of_width": 8.66, "per_area_of_the_cross_section_per_fOhm_m2": 0.369, "the_bulk's_per_fOhm_m2": 0.545, "over_the_bulk's": 0.677, "quanta_with_the_chemical_potential_shifted_by_eV": {"-0.2": 9.65, "-0.1": 9.27, "+0.1": 8.15, "+0.2": 8.05}}}, "density_of_states_at_the_chemical_potential_per_eV_and_atom_of_the_conductor": 0.59, "the_bulk's_density_of_states": 0.627, "work_function_eV": 4.3, "excess_energy_eV_per_atom": 0.18, "excess_energy_per_nominal_surface_J_m2": 1.47}, "RPBE": {"lengths_scaled_by": 1.0119, "ballistic_conductance_along": {"[011]": {"in_quanta_of_2e2_over_h_per_nm_of_width": 8.36, "per_area_of_the_cross_section_per_fOhm_m2": 0.35, "the_bulk's_per_fOhm_m2": 0.533, "over_the_bulk's": 0.657, "quanta_with_the_chemical_potential_shifted_by_eV": {"-0.2": 9.46, "-0.1": 9.2, "+0.1": 8.07, "+0.2": 7.9}}, "[01-1]": {"in_quanta_of_2e2_over_h_per_nm_of_width": 8.36, "per_area_of_the_cross_section_per_fOhm_m2": 0.35, "the_bulk's_per_fOhm_m2": 0.533, "over_the_bulk's": 0.657, "quanta_with_the_chemical_potential_shifted_by_eV": {"-0.2": 9.46, "-0.1": 9.2, "+0.1": 8.07, "+0.2": 7.9}}}, "density_of_states_at_the_chemical_potential_per_eV_and_atom_of_the_conductor": 0.596, "the_bulk's_density_of_states": 0.631, "work_function_eV": 4.17, "excess_energy_eV_per_atom": 0.15, "excess_energy_per_nominal_surface_J_m2": 1.19}}, "agreement_on_the_conductance_per_area": {"[011]": {"range_across_methods_as_percent_of_their_mean": 5, "it_is": "below the bulk's in every method"}, "[01-1]": {"range_across_methods_as_percent_of_their_mean": 5, "it_is": "below the bulk's in every method"}}, "inside_the_film": {"about": "In r²SCAN.", "layers": 19, "spacings_of_the_top_layers_in_the_bulk_and_here_A": [[0.945, 0.994], [0.945, 0.893], [0.945, 0.937]]}, "structure_in_r²SCAN": {"repeat_A": [[5.3436, 0.0, 0.0], [0.0, 5.3436, 0.0]], "currents'_directions": {"[011]": [1.0, 0.0, 0.0], "[01-1]": [0.0, 1.0, 0.0]}, "atoms_A": [["Al", 10.687, 1.375, 7.491], ["Al", 10.687, 3.969, 7.491], ["Sc", 8.015, 2.672, 8.485], ["Al", 9.366, 0.0, 9.378], ["Al", 6.665, 0.0, 9.378], ["Sc", 10.687, 2.672, 10.314], ["Al", 8.015, 4.012, 11.275], ["Al", 8.015, 1.332, 11.275], ["Sc", 10.687, 0.0, 12.24], ["Al", 6.679, 2.672, 13.165], ["Al", 9.351, 2.672, 13.165], ["Sc", 8.015, 0.0, 14.111], ["Al", 10.687, 1.337, 15.055], ["Al", 10.687, 4.007, 15.055], ["Sc", 8.015, 2.672, 16.0], ["Al", 9.35, 0.0, 16.945], ["Al", 6.68, 0.0, 16.945], ["Sc", 10.687, 2.672, 17.889], ["Al", 8.015, 4.008, 18.835], ["Al", 8.015, 1.336, 18.835], ["Sc", 10.687, 0.0, 19.76], ["Al", 6.675, 2.672, 20.725], ["Al", 9.356, 2.672, 20.725], ["Sc", 8.015, 0.0, 21.686], ["Al", 10.687, 1.322, 22.622], ["Al", 10.687, 4.022, 22.622], ["Sc", 8.015, 2.672, 23.515], ["Al", 9.312, 0.0, 24.509], ["Al", 6.718, 0.0, 24.509]]}, "run_times": ["r²SCAN relaxation of a bulk crystal, in VASP, 4 runs (1 to 6 atoms): 12 to 64 s each on 16 vCPUs (AMD EPYC, Intel Xeon).", "r²SCAN bands of a bulk crystal, in VASP (6 atoms): 195 s on 32 vCPUs (AMD EPYC).", "PBEsol relaxation of a bulk crystal, in VASP, 4 runs (1 to 6 atoms): 6 to 39 s each on 16 vCPUs (AMD EPYC, Intel Xeon).", "PBEsol bands of a bulk crystal, in VASP (6 atoms): 81 s on 32 vCPUs (AMD EPYC).", "RPBE relaxation of a bulk crystal, in VASP, 4 runs (1 to 6 atoms): 6 to 61 s each on 16 vCPUs (AMD EPYC, Intel Xeon).", "RPBE bands of a bulk crystal, in VASP (6 atoms): 93 s on 32 vCPUs (AMD EPYC).", "PBEsol relaxation of a film, in VASP, 2 runs (29 atoms): 292 to 1,074 s each on 32 vCPUs (AMD EPYC).", "r²SCAN relaxation of a film, in VASP (29 atoms): 1,038 s on 32 vCPUs (AMD EPYC).", "r²SCAN single point of a film, in VASP, 2 runs (29 atoms): 591 to 1,565 s each on 32 vCPUs (AMD EPYC, Intel Xeon).", "r²SCAN bands of a film, in VASP (29 atoms): 2,098 s on 32 vCPUs (AMD EPYC).", "r²SCAN single point of a bulk crystal, in VASP, 2 runs (1 to 6 atoms): 20 to 249 s each on 16 vCPUs (AMD EPYC).", "PBEsol bands of a film, in VASP (29 atoms): 940 s on 32 vCPUs (Intel Xeon).", "PBEsol single point of a bulk crystal, in VASP, 2 runs (1 to 6 atoms): 5 to 67 s each on 16 vCPUs (AMD EPYC).", "RPBE bands of a film, in VASP (29 atoms): 869 s on 32 vCPUs (AMD EPYC).", "RPBE single point of a bulk crystal, in VASP, 2 runs (1 to 6 atoms): 37 to 66 s each on 16 vCPUs (AMD EPYC)."]}